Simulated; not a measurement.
{"formula": "Cs4Cu3F10", "space_group": "C2", "property": "refractive index and optical absorption", "method": {"name": "r²SCAN by independent particles, moved to HSE06's gap, without excitons, local fields, phonons or spin–orbit coupling", "program": "dft", "known_error": "We have no test on magnets, and in our tests on 54 other crystals with direct gaps over 1.2 eV, it missed the refractive index measured below the gap by 3% on average."}, "notes": ["The onsets share the error of HSE06's gap. In our tests on 44 magnetic insulators of 3d metals, HSE06 missed the measured gap, mostly an edge of absorption, by 0.7 eV on average, and was usually too wide.", "Coordinates of k are in the reciprocal axes of the conventional cell.", "The remaining notes are on the crystal's structure and ground state.", "r²SCAN can choose the wrong magnetic order, or give one to a crystal that really has none."], "caution": "Some of these results are doubtful; see the notes after them.", "values": {"refractive_index_at_long_wavelengths": 1.52, "electronic_permittivity": 2.32, "refractive_index_at_589_nm": 1.54, "refractive_index_at_589_nm_by_polarisation": {"at 27° from c": 1.52, "at 54° from a": 1.54, "along b": 1.56}, "birefringence_at_long_wavelengths": 0.027, "birefringence_at_589_nm": 0.036, "abbe_number": 48, "onset_of_direct_absorption_at_1_per_μm_eV": 4.45, "onset_above_band_gap_eV": 0.01, "onset_of_direct_absorption_at_10_per_μm_eV": 4.53, "direct_absorption_at_589_nm_per_μm": 0, "efficiency_of_an_ideal_solar_cell_0.5_μm_thick_by_direct_absorption_percent": 0.0}, "structure": {"cell": {"a": 14.046, "b": 6.253, "c": 7.945, "beta": 116.68}, "sites": [["Cs", "4c", 0.0363, 0, 0.2893], ["Cs", "4c", 0.1874, 0.5049, 0.7834], ["Cu", "2a", 0, 0.4775, 0], ["Cu", "4c", 0.1956, 0.5057, 0.312], ["F", "4c", 0.0637, 0.4999, 0.3282], ["F", "4c", 0.1059, 0.2668, 0.047], ["F", "4c", 0.1129, 0.6893, 0.0776], ["F", "4c", 0.1815, 0.0107, 0.7247], ["F", "4c", 0.2491, 0.7821, 0.5043]], "relaxed_in": "r²SCAN", "starting_structure": "a measured one from the Crystallography Open Database"}, "ground_state": {"method": "r²SCAN", "program": "dft", "energy_above_hull_meV_per_atom": 3, "magnetic_order": "ferromagnetic", "kind_of_order_is_decided_in_this_method": false}, "notes_on_the_results": {"notes": ["Every transition is moved up by 3.20 eV, which makes the least direct gap 4.45 eV, as in HSE06. That is also its band gap, to within 0.02 eV.", "The transition across r²SCAN's least direct gap, at the zone-boundary point k = (1, 0, 0), is weak: its Kane energy 2|p|²/m is 0.06 eV, as a mean over polarisations. No transition at that point up to 3.0 eV higher has a mean Kane energy of 1 eV. But absorption is strong just above that gap, so the transition across the least direct gap doesn't describe the edge.", "Some polarisation reaches 1 per μm at 4.45 eV, and each has done so by 5.90 eV. But they don't all reach it at once until 7.40 eV.", "Up to 11 eV, the mean ε₂, smoothed, has peaks of 0.82 at 5.1 eV and 1.1 at 8.9 eV.", "The shift exceeds the gap that it corrects, so the strength of the absorption near the edge is uncertain. Where that absorption is strong, the index is uncertain too, even at long wavelengths. In a magnet one shift for all transitions is crude, and those within an ion's own shell, which colour many such crystals, are missing.", "The remaining notes are on the crystal's structure and ground state.", "The crystal's relaxation began in space group P-1 with 17 atoms in the primitive cell, and didn't keep that symmetry.", "The magnetic order is undecided, since an order that lay near or below parallel spins in rougher runs has no final run on this structure.", "Without a U, the gap in r²SCAN of a compound with moments on an open d shell can be several times too narrow."]}, "run_times": {"this_property": ["HSE06 single point with band energies (17 atoms, 24 k-points, bands at 4 k-points, spin-polarised): 88 s on 16 vCPUs (AMD EPYC).", "r²SCAN single point with independent-particle optics, 2 runs (17 atoms, 144 k-points, spin-polarised): 2.3 min (1 k-point for the optics, 24 empty bands) and 24 min (62 empty bands) on 16 vCPUs (AMD EPYC).", "Together these used 7.4 vCPU-hours."]}}